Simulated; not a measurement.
{"material": "amorphous InGaZnO₄", "defect": "interstitial Al", "method": "These results are calculated by density functional theory, in the hybrid HSE06 unless a key names another functional. The film is modelled by 6 periodic cells, with no surface, which were chosen from 8 for a low energy and a wide gap. First the learned potential PET-MAD-S 1.6 quenched them from the melt at about 60 K/ps, with springs to keep hot anions from pairing. r²SCAN then aged each by keeping whichever of over 100 local disturbances lowered it, and r²SCAN+rVV10 relaxed it to zero stress. Plain r²SCAN then relaxed its atoms once more. Each site is a random hollow of a cell. The film only relaxes about the defect, and isn't melted or annealed with it, so an impurity that was there during growth may be bonded otherwise. The search can move the defect by a bond or more, and to another place at each charge. Our plane-wave PAW DFT code relaxed each charge at fixed volume and spin, first in r²SCAN (500 eV) from distorted starts and from the neighbouring charges' structures, and then in HSE06 (450 eV) from the best of those, at the k-point (¼, ¼, ¼), with Γ too for the band edges. Spin–orbit coupling and zero-point motion are left out. Charged cells have Kumagai and Oba's correction, and vertical levels that of Gake et al., both in our own code, with the film's dielectric constants from perturbation theory in r²SCAN, at Γ in one to three of its cells.", "known_error": "In our tests, mostly on vacancies, H and main-group guests in oxides and nitrides, a site's thermodynamic level in HSE06 moved by 0.05 eV in VASP at the same structures (root mean square), by 0.2 in a cell four times as large, and by 0.2 with 60% more starts, which moved a mean of six sites by 0.1. Most hardly moved, and a few by 1 eV or more. Those starts moved HSE06's vertical levels by 0.4 eV, and formation energies in both HSE06 and r²SCAN by 0.2, apart from two sites in Si₃N₄. Where we compared them, HSE06's gaps of such cells lay from about 1.5 eV under measured ones (SiO₂ and AlN) to about 1 over (Nb₂O₅), so whether a level near an edge is in a real film's gap isn't settled.", "check_against_measurements": "In HSE06, eleven vertical levels in amorphous oxides were 0.9 eV from measured absorption, photoemission and detrapping energies (root mean square), which misses our bar of 0.6, though an absorption also has the attraction that these leave out. The error in a change was 1.2 eV, against 2.1 for predicting none. HSE06's thermodynamic levels in two silicate glasses failed against redox potentials in melts: under 80% of pairs were in order, and changes were worse than predicting none. A melt compensates each charge and these cells don't, and the errors follow the defect's charge, by about 1 eV for each unit.", "definitions": "A level is the Fermi level at which two relaxed charges are equal in energy, whatever barrier lies between them. A vertical level keeps the atoms of its first charge, and has no attraction between electron and hole. Each method's edges are its own highest filled and lowest empty levels of the same cell with nothing added. They can be tail states, and they and the film's own traps can lie on the miscoordinated atoms that a fast quench leaves. U is the level at which a charge gains an electron less that at which it loses one. It is given only at sites where every carrier is on or beside the defect, and the spin on the Al changes in both steps with no bond between anions made or broken, so its mean needn't be the difference of the mean levels. A carrier counts as spread if under about half of it lies in a sphere of 15 atoms' volume. So small a cell can't hold a shallow, hydrogen-like state. A state with no unpaired electron is spin-restricted. Each method has its own state of each charge, which is the lowest that it found, except that one with a spread carrier has to be 0.7 eV lower to count, and one with a carrier trapped elsewhere 0.5 eV. Charges that weren't tried can be lower, as the film itself can trap further carriers. A bond is any contact within 0.45 Å of the covalent radii's sum that no third atom bridges at over 80°. Formation energies have the Fermi level at the method's own valence edge, and exchange atoms with fcc Al. They leave out what the glass itself gained, where undoing the defect shows a gain. If the Al held all the change, its formal valence would be the charge. An atom's spin or share is that in its Voronoi cell.", "charges_tried": ["+3", "+2", "+1"], "site": "3 of 6", "place_angstrom": [4.85, 5.72, 9.04], "the_host_cells_atoms_by_number_of_bonds_in_r2scan": {"Ga": {"4": 9, "5": 6}, "In": {"5": 5, "6": 10}, "O": {"3": 24, "4": 36}, "Zn": {"4": 10, "5": 5}}, "structure_before_relaxing_made_from_the_r2scan_host": {"lattice_angstrom": [[11.193, -0.262, -0.136], [-0.263, 10.803, -0.078], [-0.131, -0.079, 10.673]], "positions_angstrom": {"Ga1": [0.13, 7.38, 0.63], "Ga2": [2.57, 9.74, 6.59], "Ga3": [3.86, 1.04, 4.49], "Ga4": [5.54, 6.13, 0.78], "Ga5": [6.96, 1.76, 7.5], "Ga6": [9.32, 9.32, 11.38], "Ga7": [7.17, 3.53, 2.09], "Ga8": [4.3, 9.15, 3.38], "Ga9": [9.48, 0.46, 6.67], "Ga10": [1.56, 3.1, 3.45], "Ga11": [9.74, 8.74, 3.86], "Ga12": [3.21, 8.13, 0.65], "Ga13": [6.94, 7.1, 3.56], "Ga14": [5.36, 2.3, 10.32], "Ga15": [8.97, 8.47, 6.85], "In16": [2.09, 1.77, 6.79], "In17": [7.76, 2.2, 4.61], "In18": [4.68, 3.79, 7.03], "In19": [1.55, 6.71, 3.29], "In20": [4.29, 6.9, 5.77], "In21": [10.52, 3.91, 1.05], "In22": [4.56, 4.21, 3.6], "In23": [0.8, 10.43, 9.0], "In24": [10.08, 5.67, 8.34], "In25": [3.47, 1.12, 1.37], "In26": [7.38, 5.16, 6.05], "In27": [1.71, 4.87, 6.41], "In28": [4.36, 10.01, 8.98], "In29": [6.05, 9.75, 5.97], "In30": [10.47, 2.58, 8.89], "O31": [6.67, 5.79, 10.16], "O32": [5.87, 8.57, 9.52], "O33": [6.16, 5.68, 4.44], "O34": [0.9, 1.2, 2.87], "O35": [2.98, 0.22, 8.07], "O36": [9.38, 7.53, 10.98], "O37": [10.04, 7.03, 6.79], "O38": [8.85, 4.21, 4.88], "O39": [2.71, 8.86, 9.72], "O40": [5.22, -0.16, 4.45], "O41": [5.42, 5.82, 7.2], "O42": [2.51, 4.77, 2.8], "O43": [8.6, 4.72, 1.95], "O44": [3.66, 4.84, 5.39], "O45": [9.15, 9.92, 8.02], "O46": [8.77, 7.16, 3.83], "O47": [5.62, 4.69, 1.85], "O48": [3.22, 7.77, 4.12], "O49": [0.42, 6.83, 9.6], "O50": [-0.2, 3.56, 3.12], "O51": [3.35, 2.34, 3.22], "O52": [8.77, 1.85, 7.92], "O53": [-0.13, 6.12, 1.99], "O54": [9.45, 4.27, 9.84], "O55": [0.45, 5.91, 4.91], "O56": [8.03, 5.49, 7.95], "O57": [7.86, 10.2, 0.2], "O58": [9.86, 1.55, 5.19], "O59": [4.2, 8.91, 6.79], "O60": [9.37, 9.59, 5.44], "O61": [5.9, 2.95, 8.68], "O62": [3.92, 3.08, 0.32], "O63": [7.15, 2.77, 0.35], "O64": [11.04, 4.04, 7.35], "O65": [5.83, 8.32, 4.36], "O66": [7.58, 0.6, 5.98], "O67": [0.3, 1.29, 7.91], "O68": [6.65, 3.17, 6.26], "O69": [9.58, 9.92, 2.47], "O70": [3.78, 6.37, 0.36], "O71": [10.19, 1.86, 0.18], "O72": [6.25, 0.13, 8.1], "O73": [2.97, 10.47, 2.74], "O74": [1.63, 8.0, 1.54], "O75": [8.46, 1.89, 2.61], "O76": [1.28, 3.08, 5.32], "O77": [-0.26, 9.97, 10.75], "O78": [1.03, 9.05, 7.35], "O79": [1.89, 1.07, 10.51], "O80": [2.33, 6.77, 6.89], "O81": [4.07, 2.02, 6.03], "O82": [2.71, 3.54, 7.93], "O83": [0.37, 8.59, 4.12], "O84": [4.63, 8.82, 1.57], "O85": [7.16, 8.22, 7.02], "O86": [6.14, 2.79, 3.45], "O87": [6.78, 7.31, 1.72], "O88": [5.08, 0.62, 0.07], "O89": [1.14, 3.99, 0.0], "O90": [2.34, 0.1, 5.33], "Zn91": [9.83, 5.36, 3.58], "Zn92": [2.28, 2.82, 9.67], "Zn93": [7.39, 9.79, 8.87], "Zn94": [10.49, 3.36, 5.53], "Zn95": [0.44, 1.03, 1.0], "Zn96": [2.74, 4.76, 0.84], "Zn97": [8.29, 6.26, 0.84], "Zn98": [6.44, 6.92, 8.48], "Zn99": [6.34, 9.05, 0.74], "Zn100": [7.48, 4.16, 9.4], "Zn101": [1.2, 10.24, 3.52], "Zn102": [8.39, 1.27, 0.77], "Zn103": [10.22, 1.29, 3.25], "Zn104": [0.48, 7.66, 5.94], "Zn105": [1.86, 7.53, 8.55], "Al106": [4.85, 5.72, 9.04]}}, "gap_in_hse06_ev": 2.7, "gap_in_r2scan_ev": 1.5, "levels": [{"charges": "+3/+2", "above_valence_edge_in_hse06_ev": null, "below_conduction_edge_in_hse06_ev": null, "notes_on_hse06": ["Here there is no value, as a carrier is spread over the cell at charge +2."]}, {"charges": "+2/+1", "above_valence_edge_in_hse06_ev": null, "below_conduction_edge_in_hse06_ev": null, "notes_on_hse06": ["Here there is no value, as a carrier is spread over the cell at charge +2 and +1."]}], "states_in_hse06": [{"charge": "+3", "unpaired_electrons": 0, "lowest_of_the_charges_tried_at_fermi_levels": "throughout the gap", "formation_energy_in_r2scan_ev": -8.04, "correction_included_in_hse06_ev": 1.28, "bonds_of_the_added_Al": "O at 1.76, O at 1.78, O at 1.80, O at 1.87 Å", "unpaired_electrons_tried_in_either_method": [0], "starts": {"HSE06": 1, "r²SCAN": 7}, "largest_force_ev_per_angstrom": 0.033, "relaxed_positions_of_atoms_that_moved_over_0.15_angstrom": {"Ga1": [0.07, 7.21, 0.78], "Ga3": [4.04, 1.13, 4.58], "Ga9": [9.65, 0.4, 6.62], "Ga12": [2.89, 8.82, 0.91], "In19": [1.64, 6.62, 3.39], "In20": [4.59, 6.92, 5.73], "In26": [7.72, 5.18, 6.01], "In27": [1.88, 4.94, 6.68], "O32": [5.19, 8.08, 9.43], "O33": [6.27, 5.81, 4.69], "O35": [2.93, 0.14, 7.95], "O36": [9.42, 7.53, 11.29], "O37": [9.87, 6.9, 6.7], "O38": [9.04, 4.21, 4.82], "O39": [2.49, 9.07, 9.81], "O40": [5.16, -0.21, 4.27], "O41": [5.2, 5.9, 7.66], "O44": [3.81, 4.93, 5.53], "O45": [9.34, 9.82, 7.94], "O47": [5.64, 4.85, 2.02], "O49": [0.13, 6.86, 9.67], "O52": [8.71, 1.53, 8.1], "O53": [-0.13, 6.0, 2.17], "O55": [0.87, 6.04, 5.23], "O68": [6.81, 3.25, 6.32], "O70": [3.96, 6.06, -0.13], "O73": [2.78, 10.16, 2.23], "O74": [1.74, 7.56, 1.47], "O76": [1.46, 3.15, 5.36], "O78": [1.05, 8.93, 7.21], "O80": [2.71, 6.51, 7.88], "O81": [4.24, 2.01, 6.14], "O84": [4.59, 8.5, 1.56], "O90": [2.47, 0.11, 5.22], "Zn91": [9.69, 5.38, 3.41], "Zn93": [7.78, 10.45, 8.86], "Zn94": [10.69, 3.37, 5.45], "Zn98": [6.75, 6.93, 8.48], "Zn99": [6.19, 8.99, 0.56], "Zn104": [0.24, 7.75, 5.84], "Zn105": [1.5, 7.69, 8.72], "Al106": [4.14, 6.62, 8.92]}}, {"charge": "+2", "unpaired_electrons": 1, "carriers": "some spread over the cell", "bonds_of_the_added_Al": "O at 1.76, O at 1.78, O at 1.80, O at 1.87 Å", "atoms_with_most_spin": [{"atom": "In30", "spin": 0.03, "from_the_added_atom_angstrom": 6.2, "bonds": "O at 2.12, O at 2.16, O at 2.18, O at 2.20, O at 2.21 Å"}], "unpaired_electrons_tried_in_either_method": [1], "starts": {"HSE06": 2, "r²SCAN": 18}, "largest_force_ev_per_angstrom": 0.014, "relaxed_positions_of_atoms_that_moved_over_0.15_angstrom": {"Ga1": [0.07, 7.22, 0.78], "Ga2": [2.57, 9.66, 6.45], "Ga3": [4.04, 1.13, 4.58], "Ga9": [9.68, 0.4, 6.64], "Ga12": [2.89, 8.81, 0.9], "In18": [4.82, 3.8, 7.09], "In19": [1.64, 6.62, 3.39], "In20": [4.6, 6.92, 5.73], "In26": [7.72, 5.19, 6.02], "In27": [1.88, 4.94, 6.68], "O32": [5.19, 8.08, 9.43], "O33": [6.27, 5.81, 4.69], "O35": [2.93, 0.13, 7.95], "O36": [9.41, 7.54, 11.31], "O37": [9.86, 6.9, 6.7], "O38": [9.04, 4.22, 4.82], "O39": [2.49, 9.06, 9.8], "O40": [5.17, -0.21, 4.25], "O41": [5.21, 5.9, 7.66], "O44": [3.81, 4.94, 5.53], "O45": [9.35, 9.81, 7.96], "O47": [5.63, 4.86, 2.02], "O49": [0.12, 6.87, 9.67], "O52": [8.72, 1.53, 8.1], "O53": [-0.14, 6.0, 2.17], "O55": [0.86, 6.03, 5.23], "O68": [6.82, 3.26, 6.33], "O69": [9.51, 10.05, 2.45], "O70": [3.96, 6.06, -0.13], "O73": [2.79, 10.15, 2.23], "O74": [1.73, 7.56, 1.47], "O76": [1.46, 3.15, 5.36], "O78": [1.05, 8.92, 7.2], "O80": [2.71, 6.52, 7.89], "O81": [4.25, 2.0, 6.14], "O84": [4.59, 8.47, 1.56], "O90": [2.47, 0.11, 5.21], "Zn91": [9.69, 5.39, 3.42], "Zn93": [7.79, 10.45, 8.87], "Zn94": [10.7, 3.37, 5.44], "Zn98": [6.75, 6.95, 8.49], "Zn99": [6.19, 9.0, 0.56], "Zn104": [0.24, 7.74, 5.84], "Zn105": [1.5, 7.7, 8.72], "Al106": [4.14, 6.63, 8.92]}}, {"charge": "+1", "unpaired_electrons": 0, "carriers": "some spread over the cell", "bonds_of_the_added_Al": "O at 1.76, O at 1.77, O at 1.80, O at 1.87 Å", "unpaired_electrons_tried_in_either_method": [0, 2], "starts": {"HSE06": 1, "r²SCAN": 30}, "largest_force_ev_per_angstrom": 0.032, "relaxed_positions_of_atoms_that_moved_over_0.15_angstrom": {"Ga1": [0.06, 7.23, 0.77], "Ga2": [2.57, 9.66, 6.44], "Ga3": [4.05, 1.13, 4.57], "Ga4": [5.5, 6.29, 0.84], "Ga9": [9.72, 0.41, 6.64], "Ga12": [2.89, 8.8, 0.89], "In18": [4.83, 3.81, 7.09], "In19": [1.64, 6.61, 3.38], "In20": [4.6, 6.93, 5.73], "In26": [7.74, 5.21, 6.02], "In27": [1.88, 4.95, 6.67], "O32": [5.18, 8.08, 9.42], "O33": [6.27, 5.82, 4.69], "O35": [2.92, 0.13, 7.94], "O36": [9.41, 7.55, 11.31], "O37": [9.85, 6.9, 6.69], "O38": [9.04, 4.23, 4.82], "O39": [2.49, 9.07, 9.8], "O40": [5.18, -0.2, 4.22], "O41": [5.21, 5.91, 7.66], "O44": [3.81, 4.94, 5.53], "O45": [9.36, 9.81, 7.97], "O47": [5.62, 4.91, 2.02], "O49": [0.12, 6.88, 9.66], "O52": [8.73, 1.53, 8.08], "O53": [-0.14, 6.0, 2.17], "O55": [0.85, 6.01, 5.21], "O68": [6.83, 3.28, 6.33], "O69": [9.49, 10.06, 2.46], "O70": [3.94, 6.07, -0.14], "O73": [2.82, 10.12, 2.23], "O74": [1.73, 7.56, 1.46], "O76": [1.47, 3.15, 5.35], "O78": [1.05, 8.91, 7.18], "O80": [2.71, 6.52, 7.88], "O81": [4.26, 2.0, 6.13], "O84": [4.59, 8.41, 1.54], "O86": [6.14, 2.9, 3.55], "O90": [2.49, 0.11, 5.2], "Zn91": [9.68, 5.41, 3.42], "Zn93": [7.79, 10.46, 8.86], "Zn94": [10.7, 3.38, 5.43], "Zn98": [6.75, 6.96, 8.49], "Zn99": [6.18, 9.03, 0.55], "Zn104": [0.24, 7.73, 5.83], "Zn105": [1.5, 7.7, 8.71], "Al106": [4.14, 6.62, 8.91]}}]}